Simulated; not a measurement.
{"formula": "Bi2Te3", "space_group": "R-3m", "property": "the optical frequencies, with the atoms that move in each", "method": {"name": "lattice dynamics at Γ, starting from the crystal as relaxed in revPBE+D3", "program": "our DFT code", "run_in": "revPBE+D3", "as_run": ["Our DFT code calculated the vibrations at Γ by perturbation theory in revPBE+D3, for the relaxed crystal."], "in_general": "The harmonic frequencies at the zone centre of the primitive cell are calculated in the ground state's own method and magnetic order, for a metal or an insulator. They leave out the longitudinal shift, anharmonicity and the rest of the zone, so they can't show that a crystal is stable. Against 15 or more crystals' measurements, r²SCAN's and HSE06's highest frequency was typically 2 or 3% off, more if soft. Our DFT code gives the force constants, or VASP the forces on displaced atoms, from which our own scripts take them. The scripts impose the crystal's symmetry and the acoustic sum rule, and find the modes."}, "notes": ["Our DFT code calculated the vibrations at Γ by perturbation theory in revPBE+D3, for the relaxed crystal."], "values": {"lowest_optical_vibration_at_Γ_in_cm⁻¹": 45, "highest_vibration_at_Γ_without_the_longitudinal_shift_in_cm⁻¹": 145}, "structure": {"cell": {"a": 4.352, "c": 30.057}, "sites": [["Bi", "6c", 0, 0, 0.4004], ["Te", "3a", 0, 0, 0], ["Te", "6c", 0, 0, 0.2084]], "relaxed_in": "revPBE+D3", "starting_structure": "a measured one from the Crystallography Open Database"}, "notes_on_the_results": {"notes": ["Optical vibrations at Γ in cm⁻¹, each with the element that has the largest share of its kinetic energy: 45 (×2, 73% Bi), 67 (56% Bi), 75 (×2, 57% Te), 103 (×2, 95% Te), 108 (93% Te), 116 (×2, 73% Te), 133 (59% Te), 145 (56% Te). In a polar crystal these are the transverse frequencies.", "Each element's frequency in cm⁻¹, if one of its atoms moved in every primitive cell, all in step, with the other atoms held, as a root mean square over sites and directions: Bi 77 and Te 96. The root mean square of all the frequencies at Γ, with the three acoustic ones as zero, is 89 cm⁻¹."]}, "run_times": {"this_calculation": ["Our DFT code, revPBE+D3 DFPT Γ-point phonons with their ground state, 2 runs (5 atoms): 82 s (338 k-points) and 8.4 min (968 k-points) on 16 vCPUs (Intel Xeon)."]}}